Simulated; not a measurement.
{"fragment": "Cl", "formula": "Cl", "covered_by": "N(CH3)2*, 6 in the cell, or 3.9 a nm²", "face": "TaSi₂(10-12)", "about": "Part of a network of reactions for the thermal atomic layer deposition of TaSi2 on itself. The slab was cut from the crystal at rev-vdW-DF2's lattice (a = 4.800, c = 6.586 Å), and is 7.6 Å thick, with its lowest 52% of atoms held and Si outermost. In rev-vdW-DF2 it had the lowest surface energy of 24 endings of 6 low-index faces that aren't polar, each in its smallest cell, at chemical potentials midway between those of the film's equilibria with its two neighbouring solids. In rev-vdW-DF2's tests of this slab with Cl, CO and an adatom, a finer k-mesh than the energies' moved an energy of adsorption by up to 0.009 eV (0.6%), a wider cell (where the site was the same) by 0.01 eV (0.7%), and more held layers by 0.06 eV (3.8%), where the percentages are of those energies' mean size.", "method": "Plane-wave PAW DFT in our DFT code. rev-vdW-DF2 made the structures and vibrations, from starts that learned potentials proposed, and r²SCAN+rVV10, optB88-vdW and RPBE are single points on those structures. optB88-vdW is close kin to rev-vdW-DF2, so their agreement shows little. RPBE has no dispersion, so it binds large fragments too weakly, to the slab and to each other. A star marks what is adsorbed. Energies are electronic, with no zero-point energy unless they say so. PET-MAD ran with D3 dispersion. The slab is Ta27Si60, with its lowest 45 atoms held, in a cell of 1.53 nm² by 25 Å, with a dipole correction. Its k-mesh is 2×2 shifted for structures and 3×3 shifted for energies, which are extrapolated from a Gaussian smearing of 0.2 eV. Each energy had a search for lower electronic states. rev-vdW-DF2's also tested for a magnet, and the other methods have spin only where it found one. In a bond or a structure the slab's atoms are marked (s) and the layer's (l), and z is from the slab's highest atom under the layer alone. Atoms count as bonded within 1.22 times the sum of their covalent radii plus 0.1 Å, and hollows of different stacking aren't told apart. Wavenumbers are with the slab held still, so by the reduced mass the stretch of a bond to one of its atoms is too low, by up to about half where that atom is much the lighter. The layer is held still too, so the stretch of a heavy atom's bond to one of its light atoms can be several times too low. The layer's copies are spectators, and whatever the equation names is added to them. Every structure has that same count, which stay whole on the slab but are arranged anew, and its energy is taken against the layer alone, as its own search arranged it, which needn't be the lowest way. What is added can squeeze the spectators into the rest of a small cell, which can cost more than on a wide face at this coverage. Only a metal atom that is added, bare or in a complex, may bond to spectators, and not if one of its ligands is their like. Any other bond to one counts as another species, and so as another step. Whether such a layer would form, or last at a process's temperature, isn't tested here.", "the_layer_alone_in_rev-vdW-DF2": {"copies_by_their_bonds": {"N to 1 Si and 1 Ta": 3, "N to 1 Si": 3}}, "known_errors": ["Against 9 binding energies of H, O and small molecules on Ru, Rh and Ir, derived from measurements, the mean absolute error was 0.33 eV (29% of the mean size) in rev-vdW-DF2, 0.49 (43%) in r²SCAN+rVV10, 0.33 (29%) in optB88-vdW and 0.29 (25%) in RPBE. In rev-vdW-DF2, all of them were too strong. RPBE's error is mostly that of NH₃ and two alkanes, which it binds too weakly or not at all. In rev-vdW-DF2, 7 differences between them of over 0.2 eV (0.61 on average) were 25% off, and 100% had the right sign. So rev-vdW-DF2 missed our pass mark (0.2 eV and 25%, with differences under 50% off and 85% right in sign). Trends between faces are barely tested. No measured case had a halogen, a precursor or a large ligand, or was on Mo or a compound.", "That check is of clean faces. Among spectators only two values were checked, water's binding among O on Ru and CO's barrier to burning among O on Rh (with 0.44 of a layer, against the measured 0.5), and the mean absolute error was 0.18 eV (20% of the mean size) in rev-vdW-DF2, 0.33 (37%) in r²SCAN+rVV10, 0.18 (21%) in optB88-vdW and 0.27 (30%) in RPBE. These are too few for a pass.", "A lower arrangement may exist. A fragment that is no step's reactant has seldom had such a start.", "Of 161 random states and tops on covered faces, a search twice as long from another seed found one lower by over 0.1 eV for 29 (18%), by 1.12 eV at most, and only a higher one for 25. It found one for 1 of the 2 that had none.", "In 14 random cases with no spin in the narrower cells, VASP's r²SCAN+rVV10 gave the saddles' heights over their two ends within 0.008 eV of this program's on average (1.0% of their mean size), and 0.04 eV at worst."], "search": "The learned potential PET-MAD relaxed 62 starts, and then 32 changes to the lowest. Another learned potential relaxed the lowest again. DFT relaxed 5 of the proposed structures.", "reaction": "Cl(g) → Cl*", "its_energy_eV": {"covered": {"rev-vdW-DF2": -3.48, "r²SCAN+rVV10": -3.6, "optB88-vdW": -3.44, "RPBE": -2.68, "range": "0.92 eV, 28% of their mean size (0.16 eV without RPBE)", "signs": "agree"}, "clean": {"rev-vdW-DF2": -3.62, "r²SCAN+rVV10": -3.72, "optB88-vdW": -3.57, "RPBE": -3.11}}, "rise_from_the_clean_face_eV": {"rev-vdW-DF2": 0.14, "r²SCAN+rVV10": 0.13, "optB88-vdW": 0.12, "RPBE": 0.42, "range": "0.30 eV, 148% of their mean size (0.02 eV without RPBE)", "signs": "agree"}, "in_rev-vdW-DF2": {"bonded": "Cl to 1 Si and 1 Ta", "bonded_on_the_clean_face": "Cl to 1 Si and 1 Ta", "bonds_to_the_slab_Å": {"Cl1–Si(s)": [2.29], "Cl1–Ta(s)": [2.68]}, "bader_charge_e": -0.7, "work_function_eV": {"the_layer_alone": 3.4, "with_it": 3.38}, "wavenumbers_cm-1": "131 157 224", "to_the_nearest_spectators_Å": ["Cl1–H(l) 2.61", "Cl1–H(l) 2.96", "Cl1–H(l) 3.05"], "structure_Å": "Cl1 0.00 0.00 0.90; Ta(s) 0.03 -1.33 -1.43; Si(s) 0.93 1.22 -0.79; H(l) -2.55 -0.26 1.39; H(l) -0.47 -2.88 1.37; H(l) 0.63 2.96 1.22"}, "run_times": ["a search for a fragment's layers with the learned potential PET-MAD (195 atoms): 5,855 s on 16 vCPUs (Intel Xeon).", "anneals by molecular dynamics, and relaxations with a learned potential, and not DFT (141 atoms): 106 s on one shared H100.", "relaxations with a learned potential, and not DFT, 2 runs (141 to 142 atoms): 1 to 2 s each on one shared H100.", "rev-vdW-DF2 relaxation of a slab in our DFT code, 10 runs (141 to 142 atoms): 185 to 418 s each on 16 vCPUs (AMD EPYC, Intel Xeon).", "rev-vdW-DF2 single point on a slab in our DFT code, with a search for lower electronic states, 3 runs (141 to 142 atoms): 39 to 672 s each on 16 vCPUs (AMD EPYC).", "a search for a fragment's poses with the learned potential PET-MAD (88 atoms): 91 s on 16 vCPUs (AMD EPYC).", "a search for a fragment's poses among spectators with the learned potential PET-MAD (142 atoms): 637 s on 16 vCPUs (Intel Xeon).", "r²SCAN+rVV10 single point on a slab in our DFT code, with a search for lower electronic states, 2 runs (141 to 142 atoms): 211 to 370 s each on 16 vCPUs (AMD EPYC).", "optB88-vdW single point on a slab in our DFT code, with a search for lower electronic states, 2 runs (141 to 142 atoms): 107 to 150 s each on 16 vCPUs (AMD EPYC).", "RPBE single point on a slab in our DFT code, with a search for lower electronic states, 2 runs (141 to 142 atoms): 79 to 116 s each on 16 vCPUs (AMD EPYC, Intel Xeon).", "rev-vdW-DF2 force constants of an adsorbate by finite differences in our DFT code (142 atoms): 139 s on 16 vCPUs (AMD EPYC)."]}